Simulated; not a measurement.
{"film": "amorphous MgAl₂O₄", "gas": "H₂", "method": "Plane-wave PAW DFT in VASP 6.6.1, at Γ, in fixed periodic cells with one neutral molecule or atom of the gas. The learned potential PET-MAD-S 1.6, with D3, proposed the sites and paths, and chose the optimiser's steps. Any structure here was then relaxed on r²SCAN+rVV10's own forces, with a cutoff of 400 eV and VASP's standard PAW datasets for most non-metals. Those settings also gave the vibrations, and leave multiple bonds such as N₂'s about 1% too long. Energies are single points at those structures, with more accurate datasets and a cutoff of 600 eV, in r²SCAN+rVV10, rev-vdW-DF2, PBE0-D3(BJ) and r²SCAN. The last lacks long-range dispersion, and any of them may prefer another site or path than the first's. Spin is assumed to be absent. Energies have no zero-point or thermal term, unless they say so.", "cells": "The film is modelled by 6 periodic cells, with no surface, which were chosen from 8 for a low energy and a wide gap. First the learned potential PET-MAD-S 1.6 quenched them from the melt at a median of about 60 K/ps, with springs to keep hot anions from pairing. r²SCAN, in an earlier build of our DFT code, then aged each by keeping whichever of over 100 local disturbances lowered it, and r²SCAN+rVV10 relaxed it to zero stress. This case tried 5 of them, with their atoms relaxed again in VASP.", "check_against_measurements": "This case has no verdict of its own. r²SCAN+rVV10's medians, with zero-point energy, were compared with measurements by marks that were set beforehand. Plain, melt-quenched amorphous SiO₂ passes, against silica glass. For He, Ne, H₂, O₂, Ar and N₂ the barriers to diffusion are off by 0.11 eV (14%) on average, and the permeabilities, at 200 to 1,000 °C, by a factor of 5. With Kr too, the permeabilities' activation energies are off by 0.16 eV (19%). Ar's barriers are too high, and O₂'s and N₂'s too low. SiO₂ of ordinary density that was built by bond switching is too open: its permeabilities are about 30 times too high, and their activation energies just miss their mark of 25%. A looser set of four barriers to diffusion, whose real films may differ from these cells, is off by 44%, and misses its mark of 35%. He's in amorphous ZrSiO₄ is within 1%, and water's is too low by under 10% in SiO₂ and by about a quarter in porous SiCOH, but H₂'s in hydrogenated carbon is six times too high. Against membranes that probably have pores or defects, with no mark, the activation energies of He and H₂ in SiC:H are six to eight times too high, and in the most methylated SiCOH, He's is about 20% too high and CO₂'s a third of the measured one. So a deposited film may pass a gas far more easily than these cells do.", "known_errors": "These are of the barrier to permeation in r²SCAN+rVV10, with percentages of the values' mean size. A case's cells scatter by 0.42 eV (37%) on average, as a standard deviation, so a median of five is itself rough. In cells of 22 films, nearly all of light elements, eight k-points or single points in a second code (our DFT code) each moved it by under 0.01 eV (under 1%) on average. Relaxing at the final settings moved it by 0.02 eV (1%), mostly through one cell that fell by a fifth. In the learned potential, eight copies of the cell with one molecule lowered it by 0.04 eV (3%) on average, and by up to 0.12 eV, in the 20 that converged. A harder search from another seed gave the same value, to 0.03 eV, in 24 of 28 cells, a lower one in two, a higher one in one, and no path in one. ", "film_alone": {"atoms_in_a_cell": {"Al": 30, "Mg": 15, "O": 60}, "density_g_per_cm3": 3.1, "median_gap_at_Γ_eV": {"r²SCAN+rVV10": 3.99, "rev-vdW-DF2": 3.42, "PBE0-D3(BJ)": 5.84, "r²SCAN": 4.06}}, "definitions": "A cell's path is the lowest that was found on which the gas can go on without end, in any one direction, through the periodic film. A window is a narrow place between two voids, and a top is a maximum of the energy along a path. The barrier to permeation is the highest top's energy minus the free gas's, and is negative where the whole path lies below that. The barrier to diffusion is that top's energy minus the cell's lowest site's, for a gas that has come to equilibrium among the sites. The gas has to stay whole, with no new covalent bond, though it may bind to a metal's ion, and H₂O, NH₃, HF and H₂ to any cation. Nothing here includes pinholes, cracks, grain boundaries, pores wider than a cell or transport after a reaction, any of which can carry far more in a real film. The potential searched the windows, dropping any hop in which the gas reacts, and it alone shows that a path joins up. DFT converged those of its tops that could be the highest, and their rivals, and then relaxed to both sides of the highest. A ring is a loop of the film's bonds at that top. The gas is followed in straight lines from the top to the minima on both sides, and may cross the smallest ring well before or after the top, which counts only if that ring is still whole. A larger ring is also named if one was found around the gas at the top. A top's lowest vibration is taken for the one along the path, and is left out. The gas's vibrations are harmonic, with the film held. One whose force constant is negative or under 0.05 eV/Å² is listed as soft, and is raised to that wherever it's used. The film's strain energy is that of its atoms as they stand, with the gas taken away, minus the relaxed film's. Two of the film's atoms count as bonded up to 0.33 Å beyond their covalent radii's sum, but not a metal to a metal, Si or Ge, nor two cations that only share an edge. A bond is listed as broken or made only if their distance also changes by more than 0.5 Å.", "cells_with_a_value": 5, "doubts": ["Some of these results are doubtful; see the notes after them."], "median_barrier_to_permeation_eV": {"r²SCAN+rVV10": 1.84, "rev-vdW-DF2": 1.83, "PBE0-D3(BJ)": 1.73, "r²SCAN": 1.96}, "methods_with_dispersion_agree_on_that": {"on_the_sign": true, "spread_eV": 0.11, "as_a_percent_of_r²SCAN+rVV10's": 6}, "median_barrier_to_diffusion_eV": {"r²SCAN+rVV10": 1.69, "rev-vdW-DF2": 1.71, "PBE0-D3(BJ)": 1.6, "r²SCAN": 1.66}, "r²SCAN+rVV10's_medians_with_the_gas's_zero-point_energy_eV": {"permeation": 2.01, "diffusion": 1.75}, "rough_permeability": {"about": "By transition-state theory at each cell's highest top alone: (kT/h) × (q_top/q_gas) × exp(−E/kT) × L²/(3V) ÷ RT. E is the barrier to permeation with no zero-point energy, L the path's repeat and V the cell's volume. q_top is the partition function of the gas's vibrations there, less the lowest, and q_gas the free ideal gas's in a unit volume, both from the bottoms of their wells. Every method takes r²SCAN+rVV10's vibrations. For a dilute gas, the flux through a film is this times the difference in pressure, divided by the thickness. It leaves out other paths and tops, tunnelling, the film's own motion and any change in the film on heating. It's therefore uncertain by a power of ten at best, and by many where the barrier is high, the film is cold or the cells differ.", "median_log10_of_mol_per_m_s_Pa": {"25 °C": {"r²SCAN+rVV10": -46.7, "rev-vdW-DF2": -46.5, "PBE0-D3(BJ)": -44.9, "r²SCAN": -48.7}, "200 °C": {"r²SCAN+rVV10": -34.5, "rev-vdW-DF2": -34.3, "PBE0-D3(BJ)": -33.3, "r²SCAN": -35.7}, "400 °C": {"r²SCAN+rVV10": -28.2, "rev-vdW-DF2": -28.1, "PBE0-D3(BJ)": -27.4, "r²SCAN": -29.1}}, "r²SCAN+rVV10's_in_each_cell": {"25 °C": [-53.6, -46.7, -49.8, -42.5, -41.7], "200 °C": [-38.9, -34.5, -36.4, -31.9, -31.3], "400 °C": [-31.5, -28.2, -29.7, -26.6, -26.1]}}, "by_cell": {"cell 1": {"search": "The potential tried 73 windows and relaxed 145 hops among 57 sites, in 70,896 force calls. The path repeats after 10.5 Å. DFT was run at 1 of its 4 tops, and at 4 of rival paths.", "highest_top": {"energy_above_the_free_gas_eV": {"r²SCAN+rVV10": 2.17, "rev-vdW-DF2": 2.33, "PBE0-D3(BJ)": 1.98, "r²SCAN": 2.26}, "r²SCAN+rVV10": {"it_is": "a converged saddle", "zero-point_energy_above_the_free_gas's_eV": 0.24, "gas's_wavenumbers_per_cm": [580, 1030, 1180, 1210, 4360], "gas's_bonds_Å": [0.738], "nearest_contacts_Å": "H···O 1.93, H···Al 1.96, H···O 1.98, H···O 2.10, H···O 2.11, H···O 2.13", "gas's_Bader_charge": -0.05, "from_its_centre_to_the_untouched_film's_nearest_atom_Å": 1.66, "film's_largest_move_Å": "O 0.60", "film's_strain_energy_eV": 0.53, "film's_bonds_changed": {"broken": {"Mg–O": 1}, "made": {"Mg–O": 2}}, "gas's_atoms_from_its_centre_Å": "H -0.34 -0.13 0.03; H 0.34 0.13 -0.03", "film's_atoms_within_4_Å_of_that_centre": "Al 0.43 -1.10 1.55; O 0.26 2.06 0.03; O -0.05 -0.03 -2.12; O -0.28 -2.10 0.22; Al -0.56 1.50 -1.45; O -0.63 0.24 2.08; O 2.04 -0.66 0.93; Al -0.13 1.88 1.72; Al -0.31 -1.82 -1.78; O -2.26 1.23 -1.12; O 1.49 -2.32 -1.61; Al 2.54 -1.94 -0.15; Mg -2.00 -2.62 0.93; Mg -2.84 2.13 0.48; O 0.86 -2.06 2.97; O 2.48 2.26 -1.63; Al 1.15 3.48 -0.77; O 0.06 2.96 -2.29; O 1.13 2.14 2.88; O -1.52 2.98 1.77; O -2.49 -1.47 2.64; Al -1.70 -0.05 3.56"}}, "barrier_to_diffusion_eV": {"r²SCAN+rVV10": 1.98, "rev-vdW-DF2": 2.05, "PBE0-D3(BJ)": 1.86, "r²SCAN": 1.95}, "the_step_across_that_top_in_r²SCAN+rVV10": {"gas's_move_Å": 4.2, "film's_largest_move_Å": 0.3, "smallest_ring_found_that_the_gas_passes_through": "Al₄O₄", "top_above_the_minima_on_its_two_sides,_at_the_relaxations'_settings_eV": [1.14, 1.2]}}, "cell 2": {"search": "The potential tried 74 windows and relaxed 90 hops among 41 sites, in 53,166 force calls. The path repeats after 10.4 Å. DFT was run at 3 of its 6 tops, and at 1 of rival paths.", "highest_top": {"energy_above_the_free_gas_eV": {"r²SCAN+rVV10": 1.84, "rev-vdW-DF2": 1.83, "PBE0-D3(BJ)": 1.73, "r²SCAN": 1.96}, "r²SCAN+rVV10": {"it_is": "a converged saddle", "zero-point_energy_above_the_free_gas's_eV": 0.17, "gas's_wavenumbers_per_cm": [460, 610, 640, 1110, 4340], "gas's_bonds_Å": [0.741], "nearest_contacts_Å": "H···O 1.89, H···O 2.08, H···O 2.12, H···Al 2.18, H···O 2.30, H···Al 2.48", "gas's_Bader_charge": -0.04, "from_its_centre_to_the_untouched_film's_nearest_atom_Å": 1.55, "film's_largest_move_Å": "O 0.69", "film's_strain_energy_eV": 0.73, "film's_bonds_changed": "none", "gas's_atoms_from_its_centre_Å": "H 0.27 -0.25 -0.03; H -0.27 0.25 0.03", "film's_atoms_within_4_Å_of_that_centre": "O 0.10 -1.28 -1.61; Al 0.91 0.96 1.72; O -0.54 0.07 2.12; O -1.22 1.25 -1.52; O 1.34 1.88 0.28; Al -0.68 -1.67 1.77; Al 1.66 -0.59 -2.13; O 2.00 -0.48 1.86; Mg 0.36 2.37 -1.45; Al -0.86 -0.06 -2.72; O 2.83 -0.25 -0.91; O -0.28 -2.94 0.60; Al 0.02 -2.93 -1.12; O 0.83 0.76 -2.92; Mg -2.30 0.80 2.17; O -2.53 -0.94 -2.01; O -2.50 -1.56 1.70; Al 3.37 -0.60 0.73; Al -2.82 1.73 -1.21; O -3.39 0.95 0.35; Mg -3.33 -1.22 -0.10; O -1.48 2.67 2.14; O 1.10 2.11 3.06; O 0.19 -2.32 3.15; Al 2.82 2.81 0.12"}}, "barrier_to_diffusion_eV": {"r²SCAN+rVV10": 1.88, "rev-vdW-DF2": 1.82, "PBE0-D3(BJ)": 1.81, "r²SCAN": 1.87}, "the_step_across_that_top_in_r²SCAN+rVV10": {"gas's_move_Å": 5.4, "film's_largest_move_Å": 0.2, "smallest_ring_found_that_the_gas_passes_through": "Al₄MgO₅", "top_above_the_minima_on_its_two_sides,_at_the_relaxations'_settings_eV": [0.73, 1.88]}}, "cell 3": {"search": "The potential tried 73 windows and relaxed 75 hops among 36 sites, in 52,727 force calls. The path repeats after 10.3 Å. DFT was run at 2 of its 8 tops, and at 1 of rival paths.", "highest_top": {"energy_above_the_free_gas_eV": {"r²SCAN+rVV10": 1.97, "rev-vdW-DF2": 2.06, "PBE0-D3(BJ)": 1.82, "r²SCAN": 2.07}, "r²SCAN+rVV10": {"it_is": "a converged saddle", "zero-point_energy_above_the_free_gas's_eV": 0.22, "gas's_wavenumbers_per_cm": [450, 820, 1020, 1250, 4340], "gas's_bonds_Å": [0.74], "nearest_contacts_Å": "H···Al 1.89, H···O 1.97, H···O 2.03, H···O 2.05, H···O 2.18, H···O 2.26", "gas's_Bader_charge": -0.07, "from_its_centre_to_the_untouched_film's_nearest_atom_Å": 1.68, "film's_largest_move_Å": "O 0.36", "film's_strain_energy_eV": 0.49, "film's_bonds_changed": "none", "gas's_atoms_from_its_centre_Å": "H 0.19 -0.31 0.06; H -0.19 0.31 -0.06", "film's_atoms_within_4_Å_of_that_centre": "Al -0.44 -0.48 -1.75; O 0.96 0.89 1.55; O -1.79 -1.01 -0.70; O 0.26 1.17 -1.84; O 0.21 -1.86 1.28; Mg 1.53 1.86 -0.29; Al 0.38 -0.51 2.41; O 0.85 -1.78 -1.53; Al -1.27 -2.32 0.46; Mg 1.88 -2.13 0.33; Al 0.24 2.40 2.05; O -1.32 -0.48 2.95; O -1.53 2.09 1.99; Al -3.49 -0.61 -0.30; O -1.22 -0.29 -3.34; Al -2.58 0.64 2.41; O 2.83 0.04 -2.27; O 1.15 3.35 0.91; Al -0.96 1.74 -3.17; O 3.58 -1.03 0.47; Al 2.29 -1.62 -2.60; O -2.48 1.93 -2.19; O -2.51 -2.47 1.67; O 3.57 1.57 -0.13; O -3.72 0.18 1.20; O -1.08 -3.77 -0.45"}}, "barrier_to_diffusion_eV": {"r²SCAN+rVV10": 1.69, "rev-vdW-DF2": 1.71, "PBE0-D3(BJ)": 1.6, "r²SCAN": 1.66}, "the_step_across_that_top_in_r²SCAN+rVV10": {"gas's_move_Å": 3.9, "film's_largest_move_Å": 0.1, "smallest_ring_found_that_the_gas_passes_through": "Al₃MgO₄", "top_above_the_minima_on_its_two_sides,_at_the_relaxations'_settings_eV": [0.88, 1.69]}}, "cell 4": {"search": "The potential tried 73 windows and relaxed 86 hops among 52 sites, in 47,874 force calls. The path repeats after 10.2 Å. DFT was run at 1 of its 7 tops, and at 5 of rival paths.", "highest_top": {"energy_above_the_free_gas_eV": {"r²SCAN+rVV10": 1.54, "rev-vdW-DF2": 1.54, "PBE0-D3(BJ)": 1.45, "r²SCAN": 1.65}, "r²SCAN+rVV10": {"it_is": "a converged saddle", "zero-point_energy_above_the_free_gas's_eV": 0.22, "gas's_wavenumbers_per_cm": [670, 790, 1110, 1350, 4000], "gas's_bonds_Å": [0.762], "nearest_contacts_Å": "H···Mg 1.86, H···O 1.86, H···O 1.87, H···O 2.11, H···Al 2.15, H···O 2.27", "gas's_Bader_charge": -0.08, "from_its_centre_to_the_untouched_film's_nearest_atom_Å": 1.18, "film's_largest_move_Å": "O 1.32", "film's_strain_energy_eV": 0.66, "part_of_that_which_stays_once_the_film_is_relaxed_without_the_gas_eV": 0.26, "film's_bonds_changed": {"broken": {"Mg–O": 1}, "made": {"Al–O": 1}}, "gas's_atoms_from_its_centre_Å": "H 0.03 0.02 -0.38; H -0.03 -0.02 0.38", "film's_atoms_within_4_Å_of_that_centre": "Mg -1.81 0.22 -0.21; O 0.76 -0.59 1.97; O -0.92 0.23 -1.98; Al 2.02 -0.57 0.72; O 2.06 0.37 -0.83; O -1.63 -0.04 1.99; Mg 1.01 0.52 -2.58; Al -0.74 -1.70 2.15; O -2.27 2.06 -0.17; Al -0.22 0.73 3.03; Al -1.31 -1.20 -2.88; O -3.13 -1.08 -0.87; O 2.57 -2.24 0.37; O -0.18 2.40 2.46; O 3.31 0.48 1.32; Al -1.55 3.02 1.22; Al 3.40 1.49 -0.33; O -1.01 -2.85 -2.22; O -2.20 -2.64 1.54; O 0.27 -3.28 1.88"}}, "barrier_to_diffusion_eV": {"r²SCAN+rVV10": 1.41, "rev-vdW-DF2": 1.35, "PBE0-D3(BJ)": 1.38, "r²SCAN": 1.41}, "the_step_across_that_top_in_r²SCAN+rVV10": {"gas's_move_Å": 3.7, "film's_largest_move_Å": 1.2, "smallest_ring_found_that_the_gas_passes_through": "Al₂Mg₂O₄", "top_above_the_minima_on_its_two_sides,_at_the_relaxations'_settings_eV": [1.01, 1.41]}}, "cell 5": {"search": "The potential tried 71 windows and relaxed 35 hops among 31 sites, in 29,130 force calls. The path repeats after 10.5 Å. DFT was run at 1 of its 5 tops, and at 0 of rival paths.", "highest_top": {"energy_above_the_free_gas_eV": {"r²SCAN+rVV10": 1.51, "rev-vdW-DF2": 1.52, "PBE0-D3(BJ)": 1.41, "r²SCAN": 1.62}, "r²SCAN+rVV10": {"it_is": "a converged saddle", "zero-point_energy_above_the_free_gas's_eV": 0.2, "gas's_wavenumbers_per_cm": [490, 830, 990, 1060, 4260], "gas's_bonds_Å": [0.747], "nearest_contacts_Å": "H···O 1.84, H···O 1.93, H···Al 1.95, H···O 1.98, H···O 2.09, H···Al 2.49", "gas's_Bader_charge": -0.07, "from_its_centre_to_the_untouched_film's_nearest_atom_Å": 1.86, "film's_largest_move_Å": "O 0.36", "film's_strain_energy_eV": 0.41, "film's_bonds_changed": "none", "gas's_atoms_from_its_centre_Å": "H 0.18 0.22 -0.25; H -0.18 -0.22 0.25", "film's_atoms_within_4_Å_of_that_centre": "Al 1.49 -0.04 1.25; O -0.52 1.20 -1.64; O 2.06 0.80 -0.19; O 0.08 -0.96 2.00; O -2.25 -0.29 0.07; O 1.59 -2.06 0.04; Al -0.34 -0.20 -2.69; Al -2.28 1.21 -0.96; Al 0.35 -2.48 1.17; Mg -1.97 -0.53 1.98; Al -2.20 -1.84 -0.72; O 1.24 1.41 2.35; Mg 1.51 2.03 -1.63; O -1.15 -2.96 0.28; O -1.57 -1.47 -2.39; O 1.17 -1.00 -3.10; Mg 2.13 -2.18 -1.88; O 3.01 -0.72 1.94; Al 3.66 0.39 -0.72; O -2.81 2.52 0.03; Al 0.21 1.13 3.76"}}, "barrier_to_diffusion_eV": {"r²SCAN+rVV10": 1.6, "rev-vdW-DF2": 1.55, "PBE0-D3(BJ)": 1.53, "r²SCAN": 1.59}, "the_step_across_that_top_in_r²SCAN+rVV10": {"gas's_move_Å": 3.9, "film's_largest_move_Å": 0.2, "smallest_ring_found_that_the_gas_passes_through": "Al₂Mg₂O₄", "top_above_the_minima_on_its_two_sides,_at_the_relaxations'_settings_eV": [1.59, 0.81]}}}, "notes_on_the_results": {"doubts": ["The search in cell 1 stopped at its limit, so a lower path is more likely to have been missed there."]}, "run_times": ["r²SCAN+rVV10 relaxation and vibrations of the free gas, in VASP (2 atoms): 198 s on 16 vCPUs (AMD EPYC).", "single points in r²SCAN+rVV10, then rev-vdW-DF2, then r²SCAN, then PBE0-D3(BJ), in VASP, 16 runs (2 to 107 atoms): 162 to 1,205 s each on 16 vCPUs (AMD EPYC, Intel Xeon).", "r²SCAN+rVV10 relaxation of the film alone, in VASP, 10 runs (105 atoms): 123 to 644 s each on 16 vCPUs (AMD EPYC, Intel Xeon).", "the search for sites and paths with the learned potential PET-MAD-S 1.6, 5 runs (107 atoms): 3,429 to 10,221 s each on 16 vCPUs (AMD EPYC, Intel Xeon).", "r²SCAN+rVV10 relaxation of the gas at a site, in VASP, 12 runs (107 atoms): 112 to 204 s each on 16 vCPUs (AMD EPYC, Intel Xeon).", "r²SCAN+rVV10 search for the saddle at a top, in VASP, 19 runs (107 atoms): 218 to 701 s each on 16 vCPUs (AMD EPYC, Intel Xeon).", "r²SCAN+rVV10 relaxations from both sides of the highest top, in VASP, 5 runs (107 atoms): 944 to 2,272 s each on 16 vCPUs (AMD EPYC).", "single points in r²SCAN+rVV10, in VASP, 10 runs (105 atoms): 177 to 294 s each on 16 vCPUs (AMD EPYC, Intel Xeon).", "r²SCAN+rVV10 vibrations of the gas in the held film, in VASP, 10 runs (107 atoms): 356 to 671 s each on 16 vCPUs (AMD EPYC, Intel Xeon)."]}